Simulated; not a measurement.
{"formula": "LuVO4", "space_group": "I4_1/amd", "property": "the electronic and static permittivities, Born charges and optical vibrations at Γ", "method": {"name": "the dielectric response, starting from the crystal as relaxed in RPBE", "program": "our DFT code", "run_in": "RPBE", "as_run": ["Our DFT code calculated the response to a field and the vibrations at Γ by perturbation theory in RPBE, for the relaxed crystal."], "by_quantity": ["birefringence: RPBE, of the electrons alone, at long wavelengths; in size", "refractive index: RPBE, of the electrons alone, at long wavelengths"], "in_general": "Perturbation theory gives the electronic permittivity and, except in most magnets, the Born charges. Where it can't take the ground state's functional, another stands in. Harmonic vibrations give the ions' part. Against measurements, r²SCAN's electronic permittivity was typically 5% off (HSE06's 2%), at worst 31% high or 66% low, and the top frequency 3%. Across 120 crystals, r²SCAN's static permittivity was typically 4% off below 20, and 21% above. Our DFT code gives the electrons' response and force constants. A repeat uses VASP. Our own scripts take slopes where runs give only forces or Berry phases, impose symmetry and sum rules, find the modes, and apply Gonze and Lee's formulas."}, "notes": ["Our DFT code calculated the response to a field and the vibrations at Γ by perturbation theory in RPBE, for the relaxed crystal."], "values": {"electronic_permittivity": 4.26, "static_permittivity": 14.3, "refractive_index": 2.065, "birefringence": 0.199, "lowest_optical_vibration_at_Γ_in_cm⁻¹": 93, "highest_vibration_at_Γ_without_the_longitudinal_shift_in_cm⁻¹": 863, "highest_vibration_at_Γ_with_the_longitudinal_shift_in_cm⁻¹": 911}, "structure": {"origin_choice": 2, "cell": {"a": 7.17, "c": 6.31}, "sites": [["Lu", "4a", 0, 0.75, 0.125], ["V", "4b", 0, 0.25, 0.375], ["O", "16h", 0, 0.0643, 0.2006]], "relaxed_in": "RPBE", "starting_structure": "a measured one from the Crystallography Open Database"}, "notes_on_the_results": {"notes": ["Electronic permittivity ε∞, with the ions held: 3.99 in the plane of a and b and 4.82 along c, with a mean of 4.26. Well below the gap and above the vibrations, the mean gives a refractive index of 2.065, and the birefringence is 0.199, with the higher index for a field along c.", "Born charges in e, as means over directions: Lu +4.40, V +3.73 (principal values +3.29, +3.29 and +4.59), O −2.03 (principal values −3.87, −1.45 and −0.78).", "Static permittivity, with the ions free and the cell held: 11.5 in the plane of a and b and 20.1 along c, with a mean of 14.3. Of the 10.1 that the ions add to the mean, 4.48 comes from the vibration at 161 cm⁻¹ (kinetic energy 50% O, 37% Lu and 12% V), 3.71 from that at 156 cm⁻¹ (38% Lu, 32% V and 31% O) and 1.02 from that at 746 cm⁻¹ (66% O and 34% V). The polar vibrations' mean frequency, weighted by what each adds and taken over inverse squares, is 174 cm⁻¹.", "Optical vibrations at Γ, without the longitudinal shift, run from 93 to 863 cm⁻¹, and number 33. The lowest one's kinetic energy is 89% Lu, and the highest one's 100% O. With the field that a long polar wave brings, the highest frequency in any direction is 911 cm⁻¹, and that vibration's kinetic energy is 66% O and 34% V."]}, "run_times": {"this_calculation": ["Our DFT code, RPBE DFPT Γ-point phonons, permittivity and Born charges with their ground state (12 atoms, 5×5×5 k-mesh, 5×5×5 k-mesh for the density and further k-points of its own for the field's response): 17 s on 16 vCPUs (AMD EPYC)."]}}